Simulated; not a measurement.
{"formula": "Mg6MnO8", "space_group": "Fm-3m", "property": "dielectric response", "method": {"name": "PBEsol+U (U = 3.9 eV on Mn) perturbation theory, at 0 K, in its magnetic order and averaged over that order's domains", "program": "dft", "known_error": "In our tests of PBEsol on magnetic insulators, nearly all with a U, the electronic permittivity was typically 17% above the measured one (17 crystals, whose mean errors ran from 5 to 40%), and the static one typically 15% off, mostly too high, and at worst by about 43% (19, many measured at room temperature)."}, "notes": ["The indices and the reflectance, at normal incidence, hold well below the gap and above the vibrations, and the polarisability is by Clausius and Mossotti's relation.", "Tensors have x along a and y in the plane of a and b, and a Born tensor is that of the atom at its site's listed position, with a row for each direction of the field. An element's sites are numbered in the structure's order.", "The listed frequencies are harmonic, at Γ and transverse, with each degenerate set given once. Stability away from Γ wasn't calculated.", "The remaining notes are on the crystal's structure and ground state.", "In our tests on oxides, the gap in r²SCAN with a U missed measured ones by 0.5 eV on average, and was about as often too wide as too narrow.", "r²SCAN+U can choose the wrong magnetic order, or give one to a crystal that really has none."], "structure": {"cell": {"a": 8.367}, "sites": [["Mg", "24d", 0, 0.25, 0.25], ["Mn", "4a", 0, 0, 0], ["O", "8c", 0.25, 0.25, 0.25], ["O", "24e", 0.2287, 0, 0]], "relaxed_in": "r²SCAN+U (U = 1.7 eV on Mn)", "starting_structure": "a calculated one from the Open Quantum Materials Database"}, "values": {"static_permittivity": 9.25, "electronic_permittivity": 3.66, "ionic_permittivity": 5.59, "refractive_index": 1.91, "principal_refractive_indices": [1.913, 1.913, 1.913], "birefringence": 0.0, "reflectance_below_the_gap": 0.098, "electronic_polarisability_Å3_per_formula_unit": 16.5, "static_permittivity_tensor": [[9.25, 0, 0], [0, 9.25, 0], [0, 0, 9.25]], "electronic_permittivity_tensor": [[3.66, 0, 0], [0, 3.66, 0], [0, 0, 3.66]], "born_charges_e": [{"site": "Mg", "mean": 1.97, "tensor": [[2.02, 0, 0], [0, 1.94, 0.84], [0, 0.84, 1.94]]}, {"site": "Mn", "mean": 2.75}, {"site": "O1", "mean": -1.9}, {"site": "O2", "mean": -1.79, "tensor": [[-2.29, 0, 0], [0, -1.54, 0], [0, 0, -1.54]]}], "infrared_active_frequencies_cm-1": [260, 365, 417, 433, 532, 579], "permittivity_that_each_adds": [0.36, 0.72, 3.47, 0.66, 0.01, 0.38], "other_optical_frequencies_cm-1": [211, 285, 294, 356, 372, 458, 465, 550, 561, 592], "highest_polar_longitudinal_frequency_cm-1": 690}, "ground_state": {"method": "r²SCAN+U", "program": "dft", "energy_above_hull_meV_per_atom": 0, "magnetic_order": "antiferromagnetic"}, "notes_on_the_results": {"notes": ["Perturbation theory here doesn't take r²SCAN+U with spin, so the crystal was relaxed again in PBEsol+U, with a U of 3.9 eV on Mn. These results are for that crystal, and the structure that is given is the one from which it began. The new cell is 0.6% larger, and its gap on the k-mesh is 2.85 eV.", "Of the 5.59 that the ions add to the mean permittivity, 3.47 comes from the vibration at 417 cm⁻¹ (kinetic energy 69% Mg and 31% O), 0.72 from that at 365 cm⁻¹ (82% Mg and 16% O) and 0.66 from that at 433 cm⁻¹ (59% O and 39% Mg). The lowest vibration that adds 0.1 or more is at 260 cm⁻¹ (42% Mn, 42% Mg and 15% O), and adds 0.36. The polar vibrations' mean frequency, weighted by what each adds and taken over inverse squares, is 398 cm⁻¹.", "The lowest optical vibration's kinetic energy is 95% Mg, and the highest one's 100% O.", "The structure's symmetry forbids piezoelectricity."]}, "run_times": {"this_property": ["PBEsol+U single point (30 atoms, 32 k-points, spin-polarised): 15 s on 4 vCPUs (AMD EPYC).", "PBEsol+U single point (30 atoms, 196 k-points, spin-polarised): 22 s on 16 vCPUs (AMD EPYC).", "PBEsol+U relaxation (30 atoms, 32 k-points, spin-polarised, 4 steps): 18 s on 16 vCPUs (AMD EPYC).", "PBEsol+U single point with band energies, 3 runs (30 atoms, 196 k-points, spin-polarised): from 17 s (bands at 28 k-points) to 45 s (bands at 41 k-points) on 16 vCPUs, summing to 90 s.", "PBEsol+U DFPT Γ-point phonons, permittivity and Born charges with their ground state (30 atoms, 64 k-points, spin-polarised): 24 min on 16 vCPUs (AMD EPYC).", "Together these used 6.9 vCPU-hours."]}}